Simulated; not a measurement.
{"formula": "Na2PdC2", "space_group": "P-3m1", "property": "band gap under pressure", "method": {"name": "r²SCAN, from cells of slightly less and more volume with the shape and atoms relaxed, at 0 K", "program": "dft", "known_error": "In our tests of r²SCAN on nine mostly stiff crystals without moments, the gap's dE/d ln V was on average 1.0 eV from the measured one and its dE/dP 7 meV per GPa, though a soft crystal's error per GPa can be many times that."}, "notes": ["The remaining notes are on the crystal's structure and ground state.", "In an intermetallic compound, boride, carbide or silicide of a transition metal, the gap in r²SCAN can be too wide as well as too narrow."], "caution": "Some of these results are doubtful; see the notes after them.", "values": {"gap_slope_with_pressure_meV_per_GPa": -2.9, "gap_slope_with_log_volume_eV": 0.1, "least_direct_gap_slope_with_log_volume_eV": -0.06, "hydrostatic_bulk_modulus_GPa": 35.2}, "structure": {"cell": {"a": 4.44, "c": 5.245}, "sites": [["Na", "2d", "1/3", "2/3", 0.2812], ["Pd", "1a", 0, 0, 0], ["C", "2c", 0, 0, 0.3799]], "relaxed_in": "r²SCAN", "starting_structure": "a calculated one from the Materials Project"}, "ground_state": {"method": "r²SCAN", "program": "dft", "energy_above_hull_meV_per_atom": 23, "band_gap_eV": 1.02, "magnetic_order": "none"}, "notes_on_the_results": {"notes": ["With 2% less and more volume (steps of 0.02 in ln V), and the shape and atoms relaxed, the pressure changes by +0.74 and −0.67 GPa, which is a bulk modulus of 35.2 GPa. Each 1% of volume changes a by 0.47% and c by 0.05%.", "The r²SCAN gap changes by −3 meV when squeezed and by +1 meV when stretched, so dE/d ln V is 0.10 eV and dE/dP is −2.9 meV per GPa. The two sides differ, so that slope is rough.", "The least direct gap changes by 0 meV when squeezed and by −2 meV when stretched, so its dE/d ln V is −0.06 eV and its dE/dP is 1.6 meV per GPa. The two sides differ, so that slope is rough.", "A slope of under 1 eV in the volume is within the method's error, so even its sign is unsure."]}, "run_times": {"this_property": ["r²SCAN relaxation in a fixed cell, 5 runs (5 atoms, 525 k-points): from 12 s (3 steps) to 15 s (4 steps) on 4 vCPUs (AMD EPYC), summing to 66 s.", "r²SCAN single point with band energies, 3 runs (5 atoms): from 7 s (135 k-points, bands at 40 k-points) to 10 s (5×5×5 k-mesh, bands at 56 k-points) on 4 vCPUs (AMD EPYC), summing to 27 s.", "Together these used 6.2 vCPU-minutes."]}}